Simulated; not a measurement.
{"formula": "Ba4Ta2O9", "space_group": "P6_3/m", "property": "a calculation that gave no result", "of": {"calculation": "a core-hole calculation", "settings": {"element": "Ta"}}, "method": {"name": "a core-hole calculation, for the crystal as relaxed in r²SCAN", "program": "VASP 6.6.1"}, "notes": ["The remaining notes are on the crystal's structure and ground state.", "In a wide-gap oxide of Ti, V, Nb, Ta, Mo or W, the gap in r²SCAN is typically 0 to 15% below the measured edge of absorption, by our tests."], "structure": {"cell": {"a": 6.095, "c": 16.527}, "sites": [["Ba", "2a", 0, 0, 0.25], ["Ba", "2b", 0, 0, 0], ["Ba", "4f", "1/3", "2/3", 0.1336], ["Ta", "4f", "1/3", "2/3", 0.6596], ["O", "6h", 0.4738, 0.046, 0.25], ["O", "12i", 0.109, 0.3562, 0.6084]], "relaxed_in": "r²SCAN", "starting_structure": "a calculated one from the Materials Project"}, "ground_state": {"method": "r²SCAN", "program": "our DFT code", "energy_above_hull_meV_per_atom": 0, "magnetic_order": "none"}, "notes_on_the_results": {"notes": ["The electrons did not reach self-consistency."]}, "run_times": {"this_calculation": ["VASP, r²SCAN ground state with its core levels (30 atoms, 108 k-points): 4.2 min on 16 vCPUs (Intel Xeon).", "VASP, r²SCAN ΔSCF core-level binding energy from a ground state and a core-hole run, with its SCF unconverged (90 atoms, 4 k-points): 31 min on 16 vCPUs (Intel Xeon).", "Together these used 9.3 vCPU-hours."]}}